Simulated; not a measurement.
{"formula": "SrSnGeO5", "space_group": "C2/c", "property": "lattice thermal conductivity", "of": {"temperature_K": 600}, "method": {"name": "the phonons' Boltzmann equation with three-phonon, four-phonon and isotope scattering, and wave-like tunnelling between branches, on forces from r²SCAN", "program": "The DFT code, phono3py 4.13 and FourPhonon 1.3, with our own scripts for the force constants", "known_error": "In our test of r²SCAN near 300 K on 7 crystals with such strongly damped phonons, it was typically a factor of 1.4 from the measured value, and mostly too low."}, "notes": ["The crystal is taken as perfectly ordered, and any mixing of its elements on one kind of site, as in a solid solution, would usually lower the conductivity, and greatly if their masses differ widely.", "The conductivity is a mean over directions, for the perfect lattice as it is at 0 K, whether or not that survives to this temperature.", "The force constants were fitted to the forces in 86 randomly displaced supercells, with Born charges found by perturbation theory with r²SCAN.", "The strongest bonds set the cubic forces' share, which says little of a loosely held atom.", "The carriers' medians are weighted by the heat that each mode carries, and that of the free path needn't be the product of the other two. These medians follow whichever modes still carry the heat, so more scattering can raise them.", "Branches are counted from the lowest at each wavevector.", "The phonons' mesh has 490 wavevectors, and a listed mode's share of the heat is that of all its equivalent wavevectors together. The modes nearest Γ also stand for the longer waves that the mesh misses, so their shares, and those of the lowest frequencies, depend on the mesh. The four-phonon rates are sampled at random, so the lifetime and share of a mode that is scattered mostly that way can be far off.", "Tunnelling between branches is in the conductivity, and is left out of the shares of the heat and of the medians.", "Wavevectors q are in the reciprocal axes of the conventional cell.", "The values leave out spin–orbit coupling.", "The remaining notes are on the crystal's structure and ground state.", "The gap in r²SCAN is typically 20 to 30% too narrow, by our tests."], "caution": "Some of these results are doubtful; see the notes after them.", "values": {"conductivity_W_per_m_K": 2.3, "conductivity_by_axis_W_per_m_K": {"a": 2.3, "b": 2.2, "c": 2.0}, "principal_conductivities_W_per_m_K": [1.8, 2.2, 3.0], "isotopically_pure_conductivity_W_per_m_K": 2.3, "conductivity_in_100_nm_grains_W_per_m_K": 2.0, "conductivity_by_axis_within_one_100_nm_grain_W_per_m_K": {"a": 2.0, "b": 1.9, "c": 1.8}, "frequency_below_which_heat_is_carried_in_100_nm_grains_cm-1": {"50%": 88, "90%": 329}, "percent_of_heat_by_the_lowest_three_branches_in_100_nm_grains": 46, "lattice_thermal_diffusivity_mm2_per_s": 0.82, "isochoric_heat_capacity_MJ_per_m3_K": 2.82, "heat_carriers": {"median_free_path_nm": 6.2, "median_speed_km_per_s": 2.8, "median_lifetime_ps": 2.0, "percent_of_heat_capacity_that_carries_half_the_heat": 0.91}, "frequency_below_which_heat_is_carried_cm-1": {"50%": 65, "90%": 272}, "percent_of_heat_by_frequency_cm-1": {"0 to 50": 43, "50 to 100": 22, "100 to 150": 13, "150 to 200": 8, "200 to 250": 3, "250 to 300": 2, "300 to 350": 2, "350 to 400": 1, "400 to 450": 1, "over 450": 5}, "percent_of_heat_by_branch": {"1": 12, "2": 26, "3": 16, "4": 7, "5": 6, "6": 3, "7 to 48": 29}, "modes_that_carry_the_most_heat": [{"branch": 2, "at": "q = (0, 0, 1/7)", "equivalent_wavevectors": 2, "frequency_cm-1": 25, "speed_km_per_s": 4.5, "lifetime_ps": 37, "percent_of_heat": 5.9}, {"branch": 3, "at": "q = (0, 1/5, 0)", "equivalent_wavevectors": 2, "frequency_cm-1": 50, "speed_km_per_s": 6.9, "lifetime_ps": 8.1, "percent_of_heat": 3.3}, {"branch": 2, "at": "q = (0, 1/5, 0)", "equivalent_wavevectors": 2, "frequency_cm-1": 24, "speed_km_per_s": 3.2, "lifetime_ps": 33, "percent_of_heat": 3.0}, {"branch": 2, "at": "q = (1/7, 0, 0)", "equivalent_wavevectors": 2, "frequency_cm-1": 25, "speed_km_per_s": 3.3, "lifetime_ps": 33, "percent_of_heat": 3.0}, {"branch": 3, "at": "q = (0, 0, 1/7)", "equivalent_wavevectors": 2, "frequency_cm-1": 42, "speed_km_per_s": 5.4, "lifetime_ps": 9.4, "percent_of_heat": 2.2}, {"branch": 2, "at": "q = (1/7, 0, −1/7)", "equivalent_wavevectors": 2, "frequency_cm-1": 31, "speed_km_per_s": 4.8, "lifetime_ps": 11, "percent_of_heat": 2.0}, {"branch": 2, "at": "q = (0, 1/5, 1/7)", "equivalent_wavevectors": 4, "frequency_cm-1": 36, "speed_km_per_s": 3.6, "lifetime_ps": 11, "percent_of_heat": 2.0}, {"branch": 2, "at": "q = (1/7, 1/5, 0)", "equivalent_wavevectors": 4, "frequency_cm-1": 41, "speed_km_per_s": 3.9, "lifetime_ps": 9.1, "percent_of_heat": 1.9}], "heat_capacity_weighted_anharmonic_linewidth_percent_of_frequency": 5.1, "cubic_forces_at_classical_thermal_displacements_percent_of_harmonic": 22, "four_phonon_percent_of_heat_carrying_phonons_scattering": 18, "tunnelling_percent_of_conductivity": 26}, "structure": {"cell": {"a": 6.917, "b": 9.322, "c": 7.32, "beta": 113.36}, "sites": [["Sr", "4e", 0, 0.3351, 0.25], ["Sn", "4a", 0, 0, 0], ["Ge", "4e", 0, 0.6856, 0.25], ["O", "4e", 0, 0.0766, 0.25], ["O", "8f", 0.1045, 0.2074, 0.6125], ["O", "8f", 0.1844, 0.4318, 0.9203]], "relaxed_in": "r²SCAN", "starting_structure": "a calculated one from the Alexandria database"}, "ground_state": {"method": "r²SCAN", "program": "dft", "energy_above_hull_meV_per_atom": 0, "magnetic_order": "none"}, "notes_on_the_results": {"notes": ["The direction of the lowest principal value lies 24° from c.", "The conductivity would be 21% higher without four-phonon scattering, and 1% lower in the relaxation-time approximation.", "Our own correction for the longest sound waves, which phono3py's mesh samples poorly, gives 11% of the conductivity.", "The grains' walls are taken to scatter every phonon. The conductivity in grains includes 0.60 W/(m K) of tunnelling, which was calculated again with the walls' scattering added to the modes' widths. The values by axis within one grain include tunnelling.", "Tunnelling isn't calculated again for the mean values without four-phonon scattering and with one isotope of each element, but is held at 0.60 W/(m K).", "By the fitted force constants, the lowest optical mode at Γ is 55 cm⁻¹, moving the atoms mostly along c, with 88% of its kinetic energy on Sr; and the lowest mode of the waves that double the cell, at q = (1/2, 1/2, 0), is 46 cm⁻¹, moving the atoms mostly along c, with 67% of its kinetic energy on Sr, 15% on Sn and 10% on O. A mode can be low because its atoms are heavy, so these shares needn't show which atom is held most loosely.", "At 600 K its phonons are strongly damped. Heat then also shifts their frequencies, which is left out, and can change the value by a third or more.", "A separate calculation of its harmonic spectrum, by frozen waves, found no imaginary mode at its own wavevectors."]}, "run_times": {"this_property": ["Drawing of randomly displaced supercells: 2 s on 4 vCPUs (AMD EPYC).", "r²SCAN single point, 72 runs: from 7 s (48 atoms, 12 k-points) to 19 s (80 atoms, 9 k-points) on 16 vCPUs, summing to 15 min.", "r²SCAN single point, 18 runs: from 16 s (48 atoms, 4 k-points) to 27 s (48 atoms, 2×2×2 k-mesh) on 4 vCPUs (AMD EPYC), summing to 6.7 min.", "r²SCAN DFPT permittivity and Born charges with their ground state (16 atoms, 45 k-points, further k-points of its own for the field's response): 25 s on 16 vCPUs (AMD EPYC).", "phono3py and FourPhonon, phonon Boltzmann transport with three-phonon scattering and randomly sampled four-phonon processes, after a fit of force constants to given forces (16 atoms, 490 three-phonon q-points): 7.7 min on 16 vCPUs (AMD EPYC).", "Together these used 6.5 vCPU-hours."]}}